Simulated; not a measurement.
{"formula": "Sc2HfFe", "space_group": "Cmcm", "property": "magnetic ground state among collinear orders", "method": {"name": "r²SCAN", "program": "dft", "known_error": "On metals of V to Ni other than oxides and halides in our tests, it told rightly whether a magnet has a net moment or is an antiferromagnet in 82 of 96, made strong magnets' net moments 14% too large on average, and gave moments to 13 of 22 that have no magnetic order. Its competing phases and elements may have used any of our builds. Put on one zero, their energies agreed within 0.13 meV per atom in nine of ten, but about one magnetic run in fifty ended in another state."}, "notes": ["The moments are spins alone, and a site's is that within a sphere whose radius is about 0.4 of its atom's shortest bond.", "The values with spin–orbit coupling rest on a further run, with no atom moved and the spins started along c. All the others leave it out.", "r²SCAN puts the magnetic metals Cr, Fe and Co too low in energy beside many of their compounds, so one that has been made can seem unstable, most of all where that element is among its competing phases.", "Plain r²SCAN's moments in the antiferromagnetic metals that we tested were about right where the measured ones are large, but 1 to 2 μB too high where those are about 2 μB or less. Plain r²SCAN also gives moments, small or large, to many metals that have no magnetic order."], "caution": "Some of these results are doubtful; see the notes after them.", "values": {"magnetic_order": "antiferromagnetic", "kind_of_order_is_decided_in_this_method": true, "net_moment_μB_per_formula_unit": 0.0, "site_moments_μB": {"Sc": [0.06, -0.06], "Hf": [0.24, -0.24], "Fe": [1.86, -1.86]}, "with_spin_orbit": {"sizes_of_spin_moments_μB": {"Hf": 0.23, "Fe": 1.85}}, "without_it_on_the_same_k_points": {"sizes_of_spin_moments_μB": {"Hf": 0.24, "Fe": 1.86}}, "list_of_orders": [{"order": "the ground state's order (spins opposed in none of the Fe–Fe pairs at 3.41 Å, all at 4.63 Å and none at 5.72 Å)", "energy_meV_per_magnetic_atom": -67}, {"order": "spins opposed in none of the Fe–Fe pairs at 3.41 Å, all at 4.63 Å and all at 5.72 Å", "energy_meV_per_magnetic_atom": -44}, {"order": "spins opposed in none of the Fe–Fe pairs at 3.41 Å, half at 4.63 Å and none at 5.72 Å", "energy_meV_per_magnetic_atom": -33}, {"order": "spins opposed in none of the Fe–Fe pairs at 3.41 Å, half at 4.63 Å and all at 5.72 Å", "energy_meV_per_magnetic_atom": -21}, {"order": "parallel spins", "energy_meV_per_magnetic_atom": 0}, {"order": "spins opposed in all of the Fe–Fe pairs at 3.41 Å, half at 4.63 Å and half at 5.72 Å (1.5 μB on Fe)", "energy_meV_per_magnetic_atom": 60}]}, "structure": {"cell": {"a": 3.407, "b": 11.068, "c": 8.517}, "sites": [["Sc", "8f", 0, 0.1377, 0.0628], ["Hf", "4c", 0, 0.4337, 0.25], ["Fe", "4c", 0, 0.7615, 0.25]], "relaxed_in": "r²SCAN", "starting_structure": "a calculated one from the Alexandria database"}, "ground_state": {"method": "r²SCAN", "program": "dft", "energy_above_hull_meV_per_atom": 128}, "notes_on_the_results": {"notes": ["By their coarse meshes of k-points, the list's energies can be several meV off.", "Spins are parallel out to 3.41 Å, and opposed in all of the Fe–Fe pairs at 4.59 Å and in none at 5.79 Å. The spins form alternating (001) layers, 4.3 Å apart.", "This is the lowest state found from 17 collinear starts. The list's distances and energies, per Fe, are from rougher runs with fewer k-points, on the structure relaxed from parallel spins. With the two compared states relaxed and with the full k-points, this state lies 75 meV per Fe below parallel spins. The list leaves out further states, from −7.3 up."]}}